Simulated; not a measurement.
{"property": "capture of carriers at a defect's level", "host": "β-Si₃N₄", "formula": "Si3N4", "space_group": "P6_3/m", "defect": "Ti on a site of Si", "symbol": "Ti_Si", "level": "(-1/-2)", "series": ["Capture at the levels of Ti_Si in β-Si₃N₄", "Capture at the (-1/-2) level of Ti_Si in β-Si₃N₄, alone and with a neighbouring defect", "Capture at the (-1/-2) level of defects on a site of Si in β-Si₃N₄", "Capture at the (-1/-2) level of Ti on a cation's site, in several hosts"], "method": "Every value is calculated by DFT, and not measured, in our plane-wave PAW DFT code. Each is under its method's name: the screened hybrid HSE06; DD-r²SCAN, which is r²SCAN with a share of 1/ε∞ = 0.248 of unscreened exact exchange; the middle-range hybrid HISS; or plain r²SCAN, whose gap is too narrow. The cell has 168 sites, on r²SCAN's lattice, with one mean-value k-point and smooth cutoffs centred on 480 eV (HSE06 and HISS) and 510 eV (DD-r²SCAN and r²SCAN). Each charge's start came from a search of many sites, shapes and spins in r²SCAN and HSE06, on an earlier build. HSE06 relaxed those starts. To find two states that a downhill path joins, one charge's structure is then given the other charge and relaxed. Each method relaxed both states at those spins, and followed each along the line through the minima, with closed shells kept unpolarised. Lower electronic states were searched for at both minima's structures, and not at the other points. The points take a looser SCF tolerance than the default, which moved a test's energy by under 0.2 meV. Where the carrier leaves its orbital on the defect, the difference of the two curves is extended as a straight line. Levels have Kumagai and Oba's correction (Phys. Rev. B 89, 195205), and count from that method's own band edges. The ions beyond the cell are added, as a second vibration that a point charge displaces, to the relaxation energies, Huang–Rhys factors, light, barriers and cross-sections. Cross-sections follow Alkauskas, Yan and Van de Walle (Phys. Rev. B 90, 075202), on each method's anharmonic curves. All take HSE06's electron–phonon coupling with the bands within 26 meV of the edge, uncorrected for the cell's charge, and a point charge's Sommerfeld factor at HSE06's harmonic mean mass. That analysis is by our own code. There is no spin–orbit coupling, dispersion term, vibrational entropy or narrowing of the gap by vibrations.", "lab_check": {"result": "This kind missed most of the marks that were set before it was compared with measurements. Only its levels passed. The figures are HSE06's, mostly for Si, Ge and GaN, and no gate oxide or silicon nitride was checked.", "levels": "Passed in HSE06 and DD-r²SCAN, and missed in the other two. 55 of 57 were found, and missed by 0.13 eV on average (10% of the gap), and by up to 0.67. DD-r²SCAN's missed by 0.13, HISS's by 0.18 and r²SCAN's by 0.28. Differences within a host missed by 0.14 eV, which is 90% of their mean size, though those over 0.2 eV had the right sign in 93% of pairs. The only three in oxides (Ga₂O₃ and ZnO) were all about 0.4 eV too shallow (34 to 71% of their depth). HSE06's gaps of GaN and AlN are 8% too narrow, and the other hybrids' 5 to 16% too wide. Oxides' gaps may be further off.", "relaxation_energies": "Missed. 20 were too large by 0.17 eV on average (53% of the measured mean), as an offset and not a factor, and the other hybrids' were larger still. In GaN about 0.07 eV of that comes from how the measured ones are defined. Changes within a host were good to 28%, and those over 0.1 eV had the right sign in 96% of pairs. Ten phonon energies were 37% too low, largely as they leave out the ions beyond the cell.", "light": "Missed. All 16 energies were too low, by 0.45 eV on average (17%; DD-r²SCAN's missed by 12% and HISS's by 11%) and by up to 1.3 in ZnO, though changes over 0.2 eV within a host all had the right sign. Ten widths in GaN were within 11% on average, but their order was unreliable.", "cross_sections": "Missed badly. 30 of 44 got a value. The 16 that release under three times their relaxation energy were off by a median factor of 10, and by up to 10⁵. The other 14 were off by a median factor of about 6,000, and by up to 10¹⁰ or more, nearly all too low, as were all 7 at attractive centres.", "barriers": "Missed. The cross-sections' own had a value for only 11, which missed by 0.02 eV on average, or as much as their size. Of the 16 classical barriers on the curves, 8 were under 0.1 eV, and the rest were 0.12 to 2.3 eV. So a high barrier or a small cross-section here doesn't show that the real capture is slow."}, "known_error": "A random sample, of 69 levels of 25 defects, was repeated in HSE06 in a cell about twice as large, at one k-point. In gaps over 2 eV the levels moved by 0.3% of the gap on average, the relaxation energies by 1.5% of their mean and the barriers by 5% of theirs. In narrower gaps those were 1.3%, 7% and 27%, the last mostly in a few cases. Cross-sections typically moved under twofold, but at worst by over 10⁵ (in Ge). By the later, fuller set of those repeats, about one in nine distances between the minima, and one in seven Huang–Rhys factors, moved by 10% or more. Searching 26 crossings in all coordinates changed their barriers by about 20% of their mean, and lowered 5 by over 0.1 eV. In a small cell, VASP's HSE06 repeated 172 sums of the two relaxation energies to 0.3% of their mean in the wider gaps, and to 0.5% in the narrower. In one more it ended in another electronic state, and was 55% higher. A barrier that rests on an extended curve is rough. Searching 61 defects again, with three times the random moves, found a lower state at 7 of their 183 stable charges (4%).", "definitions": "Q is the mass-weighted distance along the straight line from the higher charge's minimum (x = 0) to the lower's (x = 1). A charge's relaxation energy is its energy at the other's structure above its own minimum. Its phonon energy is from the cell's curvature along Q about that minimum, and its Huang–Rhys factor counts the phonons in its relaxation. A barrier on the curves is the least classical energy at which the two states meet, with the carrier at its band's edge. Tunnelling or a crossing off the line can make a real activation energy far lower, and a repulsive centre's field adds to it. Marcus's is (released − λ)²/4λ, for the mean relaxation energy λ, where the two are within twofold. A capture is inverted if it releases more than the final charge's relaxation energy. Light's energies are vertical ones, between the level and that band's edge. They're given where they lie in the gap and both charges keep the carrier on the defect, and don't show that it glows. A width is at half height, for a Gaussian. It takes one vibration along the line for all those in the cell, and so is narrower than they would give wherever soft and stiff ones both take part. A cross-section is for direct capture by many phonons alone, into one final structure, and is the coefficient over √(3kT/m), with the density-of-states mass. It leaves out capture through excited or hydrogen-like states, other vibrations, Auger capture and light, so a real one can be far larger. The carrier is taken to be in its band, though many oxides trap holes by themselves. A host's atom between the sites, with an empty site beside it, has sometimes just swung aside by about 1 Å, with its bonds whole. A small v is a vacancy.", "band_gap_eV": {"HSE06": 5.77, "DD-r²SCAN": 6.95, "HISS": 6.62, "r²SCAN": 4.99}, "level_above_valence_band_eV": {"HSE06": 5.38, "DD-r²SCAN": 5.9, "HISS": 5.88, "r²SCAN": 4.73}, "distance_between_the_minima_u½Å": {"HSE06": 1.7, "DD-r²SCAN": 1.58, "HISS": 1.55, "r²SCAN": 1.64}, "longest_move_of_an_atom_Å": {"HSE06": 0.19, "DD-r²SCAN": 0.17, "HISS": 0.16, "r²SCAN": 0.18}, "part_of_each_relaxation_energy_from_ions_beyond_the_cell_eV": 0.21, "states": [{"charge": -1, "net_spin_μB": 1, "structure_in_HSE06": "One Ti lies on a 4-fold site of Si, with 4 N at 1.93 to 1.99 Å.", "relaxation_energy_eV": {"HSE06": 0.77, "DD-r²SCAN": 0.82, "HISS": 0.84, "r²SCAN": 0.72}, "phonon_energy_meV": {"HSE06": 41, "DD-r²SCAN": 46, "HISS": 48, "r²SCAN": 40}, "Huang_Rhys_factor": {"HSE06": 16.0, "DD-r²SCAN": 15.0, "HISS": 15.0, "r²SCAN": 14.0}}, {"charge": -2, "net_spin_μB": 2, "structure_in_HSE06": "One Ti lies 0.35 Å from a 4-fold site of Si, with 5 N at 1.96 to 2.67 Å.", "relaxation_energy_eV": {"HSE06": 0.73, "DD-r²SCAN": 0.78, "HISS": 0.81, "r²SCAN": 0.66}, "phonon_energy_meV": {"HSE06": 40, "DD-r²SCAN": 44, "HISS": 46, "r²SCAN": 39}, "Huang_Rhys_factor": {"HSE06": 15.0, "DD-r²SCAN": 15.0, "HISS": 15.0, "r²SCAN": 13.0}}], "electron_capture": {"reaction": "Ti_Si(-1) + e⁻ → Ti_Si(-2)", "centre": "repulsive", "energy_released_eV": {"HSE06": 0.39, "DD-r²SCAN": 1.05, "HISS": 0.74, "r²SCAN": 0.26}, "barrier_on_the_curves_eV": {"HSE06": 0.04, "DD-r²SCAN": 0.02, "HISS": 0.0, "r²SCAN": 0.07}, "Marcus's_barrier_eV": {"HSE06": 0.04, "DD-r²SCAN": 0.02, "HISS": 0.0, "r²SCAN": 0.07}, "emitted_light_eV": {"DD-r²SCAN": 0.27}, "absorbed_light_that_frees_the_carrier_eV": {"HSE06": 1.16, "DD-r²SCAN": 1.87, "HISS": 1.58, "r²SCAN": 0.98}, "doubts_on_the_cross_section": "The coupling along the line is very weak, as it is where symmetry forbids it, so other vibrations, or a band just past the edge, may carry the capture. With the coupling at Ti_Si(-1) instead, HSE06 gives 6.6e-23 cm².", "direct_multiphonon_cross_section_at_300_K_cm²": {"HSE06": 1e-20, "DD-r²SCAN": 2.2e-20, "HISS": 3e-20, "r²SCAN": 4.4e-21}, "its_range_among_the_hybrids_in_decades": 0.5, "in_HSE06": {"coupling_eV_per_u½Å": 0.0019, "coupling_taken_at": "Ti_Si(-2)", "Sommerfeld_factor_at_300_K": 0.0019, "coefficient_at_300_K_cm³_per_s": 1.4e-13, "cross_section_cm²": {"150 K": 1.5e-21, "450 K": 2.5e-20}, "its_activation_energy_near_300_K_eV": 0.06}}, "hole_capture": {"reaction": "Ti_Si(-2) + h⁺ → Ti_Si(-1)", "centre": "attractive", "energy_released_eV": {"HSE06": 5.38, "DD-r²SCAN": 5.9, "HISS": 5.88, "r²SCAN": 4.73}, "barrier_on_the_curves_eV": {"HSE06": "over 2.5", "DD-r²SCAN": "over 2.5", "HISS": "over 2.5", "r²SCAN": "over 2.5"}, "Marcus's_barrier_eV": {"HSE06": "over 2.5", "DD-r²SCAN": "over 2.5", "HISS": "over 2.5", "r²SCAN": "over 2.5"}, "emitted_light_eV": {"HSE06": 4.6, "DD-r²SCAN": 5.09, "HISS": 5.04, "r²SCAN": 4.01}, "its_width_at_0_K_eV": {"HSE06": 0.53, "DD-r²SCAN": 0.55, "HISS": 0.56, "r²SCAN": 0.51}, "absorbed_light_that_frees_the_carrier_eV": {"DD-r²SCAN": 6.69}, "doubts_on_the_cross_section": "In HSE06 the capture releases over three times its relaxation energy, where one vibration gives far too little, and other routes usually take over. An attractive centre often captures much faster through its hydrogen-like states.", "direct_multiphonon_cross_section_at_300_K_cm²": {"HSE06": "under 1e-24", "DD-r²SCAN": "under 1e-24", "HISS": "under 1e-24", "r²SCAN": "under 1e-24"}, "in_HSE06": {"coupling_eV_per_u½Å": 0.0018, "coupling_taken_at": "Ti_Si(-1)", "Sommerfeld_factor_at_300_K": 41.0}}, "agreement_between_methods": {"the_level_lies": {"in the gap's upper half": "HSE06, DD-r²SCAN, HISS and r²SCAN"}, "the_lower_barrier_on_the_curves_is": {"the electron's": "HSE06, DD-r²SCAN, HISS and r²SCAN"}, "the_electron's_capture_is": {"not inverted": "HSE06, HISS and r²SCAN", "inverted": "DD-r²SCAN"}, "the_hole's_capture_is": {"inverted": "HSE06, DD-r²SCAN, HISS and r²SCAN"}, "range_of_λ_among_the_hybrids_as_percent_of_its_mean": 9}, "atoms_in_HSE06": {"orbital_that_takes_the_carrier": "By Löwdin's projections at x = 0.5 and one k-point, which can make like atoms differ, it has 81% on Ti1 (mostly d), and 1% on the half of the atoms that is furthest from the defect.", "bonds_and_near_distances_that_change_most_Å_from_-1_to_-2": ["N5–Ti1 2.886 → 2.666", "N4–Ti1 1.986 → 2.122", "N1–Ti1 1.931 → 2.007", "N2–Ti1 1.931 → 2.007", "Si2–N2 1.675 → 1.641", "Si1–N1 1.676 → 1.641"], "columns": "atom | place at x = 0, in Å from the defect's middle | move to x = 1, in Å | moments at x = 0 and 1, in μB | Bader charges likewise", "nearest_atoms": ["Ti1 | 0.00 0.00 0.00 | -0.04 -0.18 0.00 | 0.80 1.40 | 1.89 1.57", "N1 | 0.85 -0.37 -1.69 | 0.07 0.04 -0.06 | 0.02 0.06 | -2.25 -2.35", "N2 | 0.85 -0.37 1.69 | 0.07 0.04 0.06 | 0.02 0.06 | -2.25 -2.35", "N3 | -1.84 -0.60 0.00 | -0.12 -0.02 0.00 | 0.02 0.03 | -2.23 -2.31", "N4 | -0.22 1.97 0.00 | -0.04 -0.04 0.00 | 0.02 0.03 | -2.25 -2.30", "N5 | -0.27 -2.87 0.00 | 0.00 0.04 0.00 | 0.00 0.02 | -2.39 -2.40", "Si1 | 2.39 -1.02 -1.50 | 0.00 0.01 0.01 | 0.02 0.06 | 3.19 3.18", "Si2 | 2.39 -1.02 1.50 | 0.00 0.01 -0.01 | 0.02 0.06 | 3.19 3.18"]}, "curves_in_HSE06": {"columns": "x | Q in u½Å | the cell's energy in eV above its own minimum, of Ti_Si(-1) | of Ti_Si(-2). Brackets mark a point that the curve leaves out, as one charge's electrons are changing their state there or before it, and a dash one that wasn't obtained.", "points": ["-2.04 | -3.48 | 2.620 | –", "-1.53 | -2.60 | 1.414 | –", "-1.01 | -1.73 | 0.608 | (1.811)", "-0.50 | -0.84 | 0.142 | 1.138", "0.00 | 0.00 | 0.000 | 0.528", "0.25 | 0.43 | 0.036 | 0.302", "0.50 | 0.85 | 0.142 | 0.136", "0.75 | 1.28 | 0.320 | 0.035", "1.00 | 1.70 | 0.567 | 0.000", "1.51 | 2.57 | 1.282 | 0.146", "2.02 | 3.44 | 2.297 | 0.608", "2.54 | 4.32 | 3.606 | 1.406", "3.07 | 5.23 | 5.263 | 2.607"]}, "host_crystal": {"primitive_cell_Å": ["0.0000 0.0000 -2.9061", "3.8027 -6.5865 0.0000", "-7.6055 0.0000 0.0000"], "supercell_matrix": [[0, 2, 1], [0, 1, -1], [-4, -1, 0]], "nearest_image_Å": 13.2, "means_over_directions_in_r²SCAN": {"optical_permittivity": 4.02, "static_permittivity": 7.75, "mean_longitudinal_optical_phonon_meV": 130}, "masses_of_one_band_and_valley_in_HSE06": {"electron": {"density_of_states": 0.71, "harmonic_mean": 0.47}, "hole": {"density_of_states": 1.0, "harmonic_mean": 0.96}}}, "run_times": ["HSE06 relaxation and search for lower electronic states in our DFT code, 3 runs (168 atoms): 22 to 30 s each on one H100.", "HSE06 in our DFT code: both charges' relaxations, the points of both curves, and the searches for lower electronic states (168 atoms): 200 s on one H100.", "HSE06 relaxation of the perfect supercell, and band edges in the primitive cell, in our DFT code (168 atoms): 27 s on one H200.", "HSE06 electron–phonon couplings with the band edges in our DFT code (168 atoms): 147 s on one H100.", "DD-r²SCAN in our DFT code: both charges' relaxations, the points of both curves, and the searches for lower electronic states (168 atoms): 243 s on one H100.", "DD-r²SCAN relaxation of the perfect supercell, and band edges in the primitive cell, in our DFT code (168 atoms): 17 s on one H200.", "HISS in our DFT code: both charges' relaxations, the points of both curves, and the searches for lower electronic states (168 atoms): 263 s on one H100.", "HISS relaxation of the perfect supercell, and band edges in the primitive cell, in our DFT code (168 atoms): 37 s on one H200.", "r²SCAN in our DFT code: both charges' relaxations, the points of both curves, and the searches for lower electronic states (168 atoms): 891 s on 32 vCPUs (AMD EPYC 9755).", "r²SCAN relaxation of the perfect supercell, and band edges in the primitive cell, in our DFT code (168 atoms): 12 s on 32 vCPUs (AMD EPYC)."]}